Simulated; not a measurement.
{"formula": "Fe3Ga", "space_group": "Fm-3m", "property": "the elastic constants, and the bulk, shear and Young's moduli, in a hybrid", "method": {"name": "small strains in a hybrid, starting from the crystal as relaxed in r²SCAN0", "program": "dft", "run_in": "r²SCAN0", "in_general": "The crystal is strained slightly along each independent direction, in the hybrid that relaxed it and its own magnetic order. Each cell's atoms are relaxed on a coarse k-mesh, and r²SCAN's change of stress on a fine one corrects for that, except in a magnetic or correlated insulator, or where a strain nearly closes r²SCAN's gap. The moduli are Hill's means at 0 K. The DFT code relaxes the crystal and each strained cell's atoms, and gives the stresses. Our own scripts combine them and fit the constants.", "caveats": ["Those differ slightly, which adds to the error of any difference between the runs, and can by itself fail a check.", "Fe–Ga crystals of this composition are usually body-centred cubic, and only partly ordered. This is their fully ordered form, in Fm-3m, with the same cubic axes."]}, "caution": "Some of these results are doubtful; see the notes after them.", "structure": {"cell": {"a": 5.895}, "sites": [["Fe", "4a", 0, 0, 0], ["Fe", "8c", 0.25, 0.25, 0.25], ["Ga", "4b", 0.5, 0.5, 0.5]], "relaxed_in": "r²SCAN0", "starting_structure": "a calculated one from the Materials Project"}, "values": {"bulk_modulus_in_GPa": null, "shear_modulus_in_GPa": null, "Young's_modulus_in_GPa": null}, "notes_on_the_results": {"notes": ["There are no reliable elastic constants in r²SCAN0. A strained cell lies 1.1 meV per atom higher than it would if its stress were linear in the strain, so the stresses give no reliable elastic constants. That can happen where a strain lets an open shell's orbitals or spins settle into another state, or where the crystal is near an instability.", "A linear fit to the stresses all the same gives, in GPa, C₁₁ = 105, C₁₂ = 165, C₄₄ = 35.2 (atoms relaxed under strains of about 2%). By those the crystal would be mechanically unstable. These numbers may be far off, and don't count as results."]}, "run_times": {"this_calculation": ["r²SCAN relaxation in a fixed cell for the elastic constants, 3 runs (4 atoms, 18×18×18 k-mesh, spin-polarised): from 9 s (1 step) to 3.2 min (3 steps) on 16 vCPUs, summing to 5.5 min.", "r²SCAN0 relaxation in a fixed cell for the elastic constants, 3 runs (4 atoms, 432 k-points, spin-polarised): from 1.8 min (1 step) to 10 min (4 steps) on 16 vCPUs (AMD EPYC), summing to 22 min.", "r²SCAN single point for the elastic constants, 5 runs (4 atoms, spin-polarised): from 8 s (432 k-points) to 20 s (9×9×9 k-mesh) on 4 vCPUs (Intel Xeon), summing to 73 s.", "r²SCAN single point for the elastic constants (4 atoms, 18×18×18 k-mesh, spin-polarised): 49 s on 4 vCPUs (Intel Xeon).", "r²SCAN single point for the elastic constants, 2 runs (4 atoms, 18×18×18 k-mesh, spin-polarised): 35 to 51 s each on 16 vCPUs (AMD EPYC).", "r²SCAN0 single point for the elastic constants, 2 runs (4 atoms, 9×9×9 k-mesh, spin-polarised): 3.8 to 6.1 min each on 16 vCPUs (AMD EPYC).", "Together these used 10 vCPU-hours."]}}